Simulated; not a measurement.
{"formula": "KMgInP2", "space_group": "C2/m", "property": "Bader charges", "method": {"name": "r²SCAN+rVV10, with Bader's analysis of the density", "program": "our DFT code", "known_error": "In our tests on over 100 crystals, our DFT code's and VASP's mean charges of an element differed by 0.01 e in the median, and by about 0.3 e at most, in perchlorates, where our DFT code's match a calculation with all the electrons."}, "notes": ["Sites are numbered by element in the order of the structure's list, and are given only where an element's atoms differ by 0.05 e or more.", "A Bader charge is not an oxidation state: in a salt it's usually smaller, and in an alloy it also counts how the atoms share the space.", "Our own script averages the atoms' charges, and gives any maximum of the density on a bond between two like atoms of a non-metal or metalloid to those atoms.", "The remaining notes are on the crystal's structure and ground state.", "The gap in r²SCAN+rVV10 is typically 20 to 30% too narrow, by our tests."], "values": {"mean_charges_e": {"K": 0.81, "Mg": 1.62, "In": 0.82, "P": -1.62}, "charges_of_unlike_sites_e": {"P1": -1.42, "P2": -1.83}, "mean_basin_volumes_Å3": {"K": 23.9, "Mg": 6.3, "In": 23.2, "P": 40.0}}, "structure": {"cell": {"a": 13.604, "b": 4.264, "c": 9.459, "beta": 98.44}, "sites": [["K", "4i", 0.1553, 0, 0.1572], ["Mg", "4i", 0.1824, 0, 0.5686], ["In", "4i", 0.45, 0, 0.309], ["P", "4i", 0.1246, 0, 0.8143], ["P", "4i", 0.3707, 0, 0.5667]], "relaxed_in": "r²SCAN+rVV10", "starting_structure": "a calculated one from the Alexandria database"}, "ground_state": {"method": "r²SCAN+rVV10", "program": "our DFT code", "energy_above_hull_meV_per_atom": 37, "magnetic_order": "none"}, "run_times": {"this_property": ["Our DFT code, r²SCAN+rVV10 single point with Bader charges (10 atoms, 144 k-points): 10 s on 16 vCPUs (Intel Xeon)."]}}